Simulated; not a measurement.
{"formula": "La2Ag3ZnAl4", "space_group": "P-4m2", "property": "plasma frequency and Fermi velocity", "method": {"name": "r²SCAN", "program": "The DFT code and BoltzTraP2 26.3.1", "known_error": "In our tests on 28 metals, its plasma frequencies missed the measured ones by 13% in the median and were mostly too high, most of all in the magnets Fe and FeSn, at 1.7 and 2.6 times the measured."}, "notes": ["BoltzTraP2 interpolated the bands from 1560 irreducible k-points. The sums over the Fermi surface are at 300 K, without spin–orbit coupling. The plasma frequency is Drude's, unscreened. All electrons are taken to have one mean free path λ, which isn't calculated. Correlations that make electrons heavier are left out."], "structure": {"cell": {"a": 4.421, "c": 10.776}, "sites": [["La", "2g", 0, 0.5, 0.2458], ["Ag", "1a", 0, 0, 0], ["Ag", "2g", 0, 0.5, 0.6316], ["Zn", "1b", 0.5, 0.5, 0], ["Al", "1c", 0.5, 0.5, 0.5], ["Al", "1d", 0, 0, 0.5], ["Al", "2g", 0, 0.5, 0.8701]], "relaxed_in": "r²SCAN", "starting_structure": "a calculated one from the Alexandria database"}, "values": {"plasma_frequency_eV": 4.59, "rms_fermi_velocity_1e5_m_per_s": 5.85, "resistivity_times_mean_free_path_1e-16_ohm_m2": 14.7, "lowest_plasma_frequency_eV": 3.75, "highest_plasma_frequency_eV": 4.95, "resistivity_times_mean_free_path_along_best_axis_1e-16_ohm_m2": 12.7, "resistivity_times_mean_free_path_along_worst_axis_1e-16_ohm_m2": 21.2}, "ground_state": {"method": "r²SCAN", "program": "dft", "energy_above_hull_meV_per_atom": 26, "magnetic_order": "none"}, "notes_on_the_results": {"notes": ["The plasma frequency is 4.95 eV in the ab plane and 3.75 along c, with a root mean square of 4.59. On their own k-mesh, these sums have 0.50 states per eV and atom at the Fermi level.", "The resistivity times λ is 12.7 × 10⁻¹⁶ Ω m² in the ab plane and 21.2 along c, with a harmonic mean of 14.7."]}, "run_times": {"this_property": ["r²SCAN single point with band energies (10 atoms, 256 k-points, bands at 50 k-points): 32 s on 4 vCPUs (AMD EPYC).", "r²SCAN single point with band energies, 8 runs (10 atoms, 256 k-points): from 12 s (bands at 105 k-points) to 49 s (bands at 1,560 k-points) on 16 vCPUs (AMD EPYC), summing to 3.0 min.", "BoltzTraP2, band interpolation and Boltzmann transport, 5 runs (10 atoms, 6 bands): from 7 s (50 irreducible k-points) to 26 s (1,560 irreducible k-points) on 4 vCPUs (AMD EPYC), summing to 58 s.", "Together these used 55 vCPU-minutes."]}}